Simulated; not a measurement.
{"reaction": "[RuO₂(OH)(H₂O)₂]⁺ + H₂O + 2 e⁻ ⇌ [Ru(OH)₅(H₂O)]⁻", "what": "Reduction of Ru(VI) with only water's ligands, at a net charge of +1, to Ru(IV), with no proton", "about": "An equilibrium in water at 25 °C and infinite dilution, of the sort that decides what wet etches, cleans and polishes dissolve and keep in solution. A complex here has one central atom, and is given in its lowest form found, with whatever number of bound waters that has. Ions and ligands are crossed to fill series, so many of these species would really precipitate, polymerise or react further, or form too slowly to be seen, and none of that is considered.", "series": ["Reduction of M(VI) with only water's ligands, at a net charge of +1, to M(IV), with no proton", "Reduction of Ru(VI) with only water's ligands, at a net charge of q, to Ru(IV), with no proton"], "method": {"solvent": "There are two models of the water, both inside a continuum. The fuller one gives each solute 12 explicit outer waters, beyond any that are bound to its centre. The other has no outer waters. The continuum has no hydrogen bonds, and hydrates small or highly charged ions too weakly, so without outer waters a reaction that neutralises charge is often too favourable by many powers of ten.", "structures": "The learned potential OrbMol-v2, with a cheap continuum and corrections from DFT, searched the number of bound waters, the donors, the protons' places, the shape and the conformation. The lowest forms were then relaxed in B3LYP-D4 by PySCF, in C-PCM water with SMD's radii, with def2-SVP on H to F, def2-TZVP on heavier atoms (less the main groups' f functions), and diffuse functions on N, chalcogens and halogens. They were ranked by their free energy in ωB97M-V, the main method, less 8 kJ/mol for each bound water, which is our estimate of its gain from outer waters. The lowest was given outer waters, as were any close second and any likely form with one or two more bound waters, which may last only among outer ones. The lowest of those was then taken, by that method and the potential's vibrations, or by DFT's own where those were in doubt. It's used in every method. The model with no outer waters uses the form from which that cluster was begun, which needn't be its own lowest. Except under its clusters, a species is described below as it is with no outer waters.", "outer_waters": "The learned potential searched about 250 arrangements of the outer waters on that form, and B3LYP-D4 relaxed the whole of the likeliest cluster in which the solute keeps its protons and ligands. Its vibrations are from one-sided differences of DFT's forces, less the potential's estimate of their anharmonic error. A solute X has the chemical potential of X(H₂O)₁₂, less that of (H₂O)₁₂ at a twelfth of the liquid's concentration. One minimum so stands for the liquid's many arrangements. Bound waters may come off as it relaxes, which leaves more than 12 outer ones, and those further ones are subtracted at water's own chemical potential. The solute's conformation isn't searched again among the waters, so it may keep an inner hydrogen bond that they would really open. A free ligand, or an ion with only water's ligands, usually has the mean of two or three independent searches. Any CCSD(T) value with outer waters is ωB97M-V's, plus what CCSD(T) changes in the reaction without them, in which each proton is for this counted as H₃O⁺ less H₂O. There is none if a species has another form among the waters.", "free_energies": "All methods share the terms for nuclear motion: a rigid rotor with B3LYP-D4's unscaled harmonic vibrations, from differences of its forces, with Grimme's free-rotor entropy for modes under about 100 cm⁻¹. Small imaginary wavenumbers, which waters' nearly free turns often give, count as real. The terms include the spin's multiplicity and the symmetry number, which for a complex and its clusters is that of its donors on the nearest ideal polyhedron, halved if it's chiral and its ligand isn't. A linear complex has the whole molecule's, if that is larger. Other forms, conformers and orbital degeneracy aren't counted. Solutes are at 1 mol/L, and water is the pure liquid.", "stand_ins": "So it searched again, with a closed-shell element standing in for the centre, for the outer waters of [RuO₂(OH)(H₂O)₂]⁺, and for the forms and outer waters of [Ru(OH)₅(H₂O)]⁻. DFT relaxed both results with the real element, and the second was taken if it was clearly lower or a new form.", "energies": "Final energies are single points by PySCF, in the def2-TZVPD basis with density fitting, in SMD's continuum of water at 25 °C, with SMD18's radii for Br and I and at least 2 Å for each metal. Elements past Kr have def2's scalar-relativistic core potentials, and there is no other relativity, no spin–orbit coupling and no counterpoise correction. The second continuum is C-PCM, with 1.2 times the van der Waals radii (1.32 Å for H, and at least 2.4 Å for metals) and no surface tensions. The values in a vacuum are on the same structures. There most ions with two or more negative charges don't bind their last electrons, which only the basis holds in. Open shells are unrestricted. Several fillings of the centre's open shell were tried where its levels lie close. ", "water": "With outer waters, a water molecule's chemical potential is the step from (H₂O)₁₂ to (H₂O)₁₃, by the means of about 16 searches of each. Without them, it's that of one molecule in the continuum, at 55.34 mol/L.", "protons": "With outer waters, the proton's chemical potential is calculated, as the step from (H₂O)₁₂ to H⁺(H₂O)₁₂. Without them it isn't calculated: its hydration free energy is −1112.5 kJ/mol, which Tissandier and colleagues derived from measurements (as given by Kelly, Cramer and Truhlar, J. Phys. Chem. B 111, 408).", "electrons": "The electron is at the standard hydrogen electrode, with H₂ gas at 1 bar calculated in the same method.", "properties": "Charges, spins and Wiberg's bond orders are of ωB97M-V's orbitals in SMD, in intrinsic atomic orbitals that are built on the free atoms' Hartree–Fock orbitals. The frontier levels are that calculation's too, where the lowest empty one is often a diffuse state, and the dipole is about the centre of mass.", "tests": "Of 464 species that were searched again with twice the starts, 13 came out over 14 kJ/mol lower with outer waters, which is 2.5 powers of ten in a constant, and 13 as much higher. The largest fall was 25 kJ/mol. Of 925 searches of outer waters on ions that had several, 1 ended over 25 kJ/mol above their middle one, or the lower of two. Such a stray is left out, but wouldn't be noticed in a complex with a ligand, which nearly always has only one. In 189 reactions with no outer waters, ωB97M-V/def2-QZVPPD was 2.9 kJ/mol from the main method on average (4.2% of their free energies' mean size). In 189 reactions with no outer waters, ωB97M-V by Psi4 was 0.9 kJ/mol from the main method on average (1.3% of their free energies' mean size).", "runs": "The runs below include those on rival forms, whose warnings needn't apply to the forms that are used."}, "doubts": ["Some of these results are doubtful; see the notes after them."], "results": [{"model": "with 12 outer waters", "equation": "[RuO₂(OH)(H₂O)₂]⁺ + H₂O + 2 e⁻ ⇌ [Ru(OH)₅(H₂O)]⁻", "known_error": "Against 76 potentials that were measured, or follow from measured constants, ωB97M-V's values with 12 outer waters were 0.20 V off on average (34% of their mean size), with a mean error of +0.12. The other methods' average misses were: PBE0-D3(BJ) 0.19, r²SCAN-D4 0.31, CCSD(T) 0.08 (on 12). Between like-charged cases that differ only in the ion or the ligand, the 104 changes were off by 35% of their measured mean size, and 96% of the 83 of 0.2 V or more had the right sign. Within one oxidation state, the 46 changes were off by 14% of their measured mean size, and 100% of the 35 of 0.2 V or more had the right sign. The check of ωB97M-V, whose marks were 0.3 V, 50% and 85%, was passed. For the 47 with only water's ligands, the mean error was +0.14, with a standard deviation of 0.27. Too few have this case's charges or this ion to give an error for those.", "scatter": "Independent searches of one solute's outer waters scatter by about 6 kJ/mol, which here is a standard deviation of about 0.03 in the value.", "standard potential against the hydrogen electrode, in V": {"ωB97M-V": 1.2, "PBE0-D3(BJ)": 1.02, "r²SCAN-D4": 0.75}, "agreement": "The 3 methods agree in sign, and span 0.45, or 37% of ωB97M-V's value. They share the structures and the model of the water, whose errors aren't in that spread."}, {"model": "with no outer waters", "equation": "[RuO₂(OH)(H₂O)₂]⁺ + H₂O + 2 e⁻ ⇌ [Ru(OH)₅(H₂O)]⁻", "known_error": "Against 76 potentials that were measured, or follow from measured constants, ωB97M-V's values with no outer waters were 0.47 V off on average (83% of their mean size), with a mean error of +0.43. The other methods' average misses were: PBE0-D3(BJ) 0.36, r²SCAN-D4 0.27, LC-ωPBE-D3(BJ) 0.44, CCSD(T) 0.29 (on 12). Between like-charged cases that differ only in the ion or the ligand, the 104 changes were off by 29% of their measured mean size, and 99% of the 83 of 0.2 V or more had the right sign. Within one oxidation state, the 46 changes were off by 18% of their measured mean size, and 100% of the 35 of 0.2 V or more had the right sign. The check of ωB97M-V, whose marks were 0.3 V, 50% and 85%, was missed. For the 47 with only water's ligands, the mean error was +0.43, with a standard deviation of 0.37. Too few have this case's charges or this ion to give an error for those.", "standard potential against the hydrogen electrode, in V": {"ωB97M-V": 1.25, "PBE0-D3(BJ)": 0.9, "r²SCAN-D4": 0.64, "LC-ωPBE-D3(BJ)": 1.12}, "agreement": "The 4 methods agree in sign, and span 0.61, or 49% of ωB97M-V's value. They share the structures and the model of the water, whose errors aren't in that spread.", "in_another_continuum": {"ωB97M-V in C-PCM": 1.31}}], "free_energy's_parts_kJ_per_mol, with H₂ as the reductant": {"ωB97M-V energy in a vacuum": 1992.8, "ωB97M-V SMD solvation": 11.2, "the protons' cited hydration": -2225.1, "B3LYP-D4 nuclear motion, with spin and symmetry": -20.4, "total with no outer waters": -241.4, "ωB97M-V change to the model with outer waters": 10.1, "total with 12 outer waters": -231.3}, "species": [{"species": "[RuO₂(OH)(H₂O)₂]⁺", "spin": "singlet", "spins_tried": ["triplet", "singlet"], "coordination_number": 5, "shape": "trigonal bipyramidal", "opposite_each_other": ["H₂O and H₂O"], "bonds_to_the_centre": [{"donor": "O", "B3LYP-D4_lengths_Å": [1.675, 1.676], "ωB97M-V_bond_orders": [1.52, 1.52]}, {"donor": "OH", "B3LYP-D4_lengths_Å": [1.875], "ωB97M-V_bond_orders": [0.75]}, {"donor": "H₂O", "B3LYP-D4_lengths_Å": [2.062, 2.101], "ωB97M-V_bond_orders": [0.34, 0.32]}], "ωB97M-V_charges_e": {"Ru": 1.84, "H₂O, on average": 0.26, "OH": -0.34, "O, on average": -0.51}, "most_positive_proton": {"on": "O", "ωB97M-V_charge_e": 0.462, "B3LYP-D4_bond_length_Å": 0.977}, "ωB97M-V_levels_eV": {"highest filled": -10.884, "lowest empty": -2.538}, "ωB97M-V_dipole_D": 3.44, "ωB97M-V_SMD_solvation_energy_kJ_per_mol": -363.6, "B3LYP-D4_zero_point_energy_kJ_per_mol": 190.9, "symmetry_number": 2, "searched": {"relaxations by the learned potential": 660, "constitutions ranked by DFT": 28, "forms that DFT began to relax": 19}, "other_forms": [{"form": "[RuO₂(OH)(H₂O)₂]⁺", "spin": "triplet", "shape": "trigonal bipyramidal", "donors": {"H₂O": 2, "O": 2, "OH": 1}, "free_energy_above_it_with_no_outer_waters_kJ_per_mol": {"ωB97M-V": -3.2, "PBE0-D3(BJ)": -7.2, "r²SCAN-D4": 1.0, "LC-ωPBE-D3(BJ)": -14.8}}, {"form": "[RuO(OH)₃(H₂O)₂]⁺", "spin": "singlet", "shape": "octahedral", "donors": {"OH": 3, "O": 1, "H₂O": 2}, "free_energy_above_it_with_no_outer_waters_kJ_per_mol": {"ωB97M-V": 19.2, "PBE0-D3(BJ)": 22.8, "r²SCAN-D4": 8.1, "LC-ωPBE-D3(BJ)": 23.2}}], "B3LYP-D4_harmonic_wavenumbers_cm⁻¹": "139 165 199 203 229 240 282 291 300 425 438 539 644 663 689 851 888 920 966 1098 1601 1603 3673 3683 3691 3749 3752", "B3LYP-D4_atoms_Å": "Ru 0.000 0.000 0.000; O -1.123 0.862 -1.499; O 0.488 -1.291 -1.268; O 1.179 -0.836 1.526; O -1.351 -0.449 0.884; O 1.039 1.314 0.016; H 2.128 -0.866 1.298; H -1.533 0.220 -2.110; H -1.833 1.458 -1.193; H 1.110 -1.938 -0.884; H 0.924 -1.752 1.747", "forms_compared_with_outer_waters": {"about": "Each is from its own search, and as DFT left it. Their free energies are by ωB97M-V and the learned potential's vibrations, and are unsure by about 10 kJ/mol. ", "forms": [{"form": "[RuO₂(OH)(H₂O)₂]⁺", "spin": "singlet", "shape": "trigonal bipyramidal", "donors": {"H₂O": 2, "OH": 1, "O": 2}, "free_energy_kJ_per_mol": 0}, {"form": "[RuO₂(OH)(H₂O)₂]⁺", "spin": "triplet", "shape": "trigonal bipyramidal", "donors": {"H₂O": 2, "O": 2, "OH": 1}, "free_energy_kJ_per_mol": 1}]}, "its_clusters_with_outer_waters": [{"hydrogen_bonds_given_to_the_outer_waters": 5, "hydrogen_bonds_taken_from_them": 1, "ωB97M-V_charge_on_them_e": 0.46, "B3LYP-D4_bonds_to_the_centre_Å": {"O": [1.678, 1.678], "OH": [1.868], "H₂O": [2.071, 2.081]}, "ωB97M-V_chemical_potential_less_that_with_no_outer_waters_kJ_per_mol": -45.7}, {"hydrogen_bonds_given_to_the_outer_waters": 5, "hydrogen_bonds_taken_from_them": 2, "ωB97M-V_charge_on_them_e": 0.46, "B3LYP-D4_bonds_to_the_centre_Å": {"O": [1.676, 1.677], "OH": [1.884], "H₂O": [2.05, 2.081]}, "ωB97M-V_chemical_potential_less_that_with_no_outer_waters_kJ_per_mol": -41.9}], "the_first_cluster's_B3LYP-D4_atoms_Å": "Ru 0.000 0.000 0.000; O -0.998 0.232 -1.812; O -0.423 -1.817 -0.100; O 0.989 -0.247 1.802; O -1.186 0.901 0.773; O 1.454 0.362 -0.756; H 1.673 -0.970 1.663; H -0.512 -0.372 -2.473; H -1.916 -0.158 -1.688; H -0.087 -2.383 0.650; H 0.288 -0.608 2.463; O 2.578 -2.249 1.067; H 3.413 -2.478 1.503; H 1.941 -2.975 1.281; O 2.430 -2.421 -1.789; H 2.527 -3.371 -1.954; H 2.488 -2.329 -0.813; O -1.147 -3.409 -4.262; H -0.692 -4.198 -4.598; H -1.792 -3.176 -4.949; O 0.417 -3.780 1.525; H 0.087 -3.831 2.449; H -0.063 -4.471 1.004; O 0.420 -1.317 -3.338; H -0.100 -2.068 -3.705; H 1.102 -1.721 -2.745; O -1.066 -5.463 -0.050; H -1.447 -4.807 -0.682; H -0.564 -6.084 -0.600; O -3.294 -0.956 -1.190; H -4.139 -0.740 -1.614; H -3.081 -1.884 -1.452; O -2.032 -3.369 -1.608; H -1.366 -2.785 -1.171; H -1.744 -3.435 -2.545; O -0.451 -3.670 4.164; H 0.214 -3.807 4.857; H -1.224 -4.185 4.448; O -3.214 -1.270 1.685; H -3.657 -2.121 1.819; H -3.221 -1.136 0.713; O 1.643 0.222 -5.298; H 1.218 -0.358 -4.623; H 1.878 -0.376 -6.022; O -0.932 -1.061 3.304; H -0.784 -1.965 3.659; H -1.706 -1.143 2.696"}, {"species": "[Ru(OH)₅(H₂O)]⁻", "spin": "triplet", "spins_tried": ["triplet", "singlet"], "ωB97M-V_⟨S²⟩": 2.009, "coordination_number": 6, "shape": "octahedral", "opposite_each_other": ["H₂O and OH", "OH and OH", "OH and OH"], "bonds_to_the_centre": [{"donor": "OH", "B3LYP-D4_lengths_Å": [1.947, 1.973, 1.975, 1.991, 1.995], "ωB97M-V_bond_orders": [0.67, 0.58, 0.58, 0.55, 0.55]}, {"donor": "H₂O", "B3LYP-D4_lengths_Å": [2.201], "ωB97M-V_bond_orders": [0.22]}], "ωB97M-V_charges_e": {"Ru": 1.66, "OH, on average": -0.56, "H₂O": 0.15}, "ωB97M-V_spin_on_the_centre": 1.64, "most_positive_proton": {"on": "O", "ωB97M-V_charge_e": 0.434, "B3LYP-D4_bond_length_Å": 0.973}, "ωB97M-V_levels_eV": {"highest filled": -8.943, "lowest empty": -0.249}, "ωB97M-V_dipole_D": 10.72, "ωB97M-V_SMD_solvation_energy_kJ_per_mol": -383.1, "B3LYP-D4_zero_point_energy_kJ_per_mol": 239.0, "symmetry_number": 4, "searched": {"relaxations by the learned potential": 1181, "constitutions ranked by DFT": 44, "forms that DFT began to relax": 37}, "other_forms": [{"form": "[Ru(OH)₅]⁻", "spin": "singlet", "shape": "trigonal bipyramidal", "donors": {"OH": 5}, "free_energy_above_it_with_no_outer_waters_kJ_per_mol": {"ωB97M-V": 14.1, "PBE0-D3(BJ)": 17.1, "r²SCAN-D4": 32.0, "LC-ωPBE-D3(BJ)": 21.9}}], "B3LYP-D4_harmonic_wavenumbers_cm⁻¹": "61 151 169 189 195 197 222 232 237 249 257 280 312 337 367 418 488 490 500 540 558 584 670 793 816 854 905 949 1569 3727 3747 3771 3774 3774 3776 3804", "B3LYP-D4_atoms_Å": "Ru 0.000 0.000 0.000; O 1.046 0.954 1.337; O -1.186 -1.079 -1.508; O -1.529 1.246 0.062; O 0.883 1.102 -1.404; O -0.810 -1.038 1.498; O 1.346 -1.414 -0.297; H 1.614 1.591 0.874; H -2.133 -1.092 -1.289; H -0.919 -2.013 -1.557; H -1.388 1.962 -0.578; H 0.562 0.845 -2.282; H -1.444 -1.685 1.152; H 1.240 -2.103 0.378", "its_clusters_with_outer_waters": [{"hydrogen_bonds_given_to_the_outer_waters": 7, "hydrogen_bonds_taken_from_them": 9, "ωB97M-V_charge_on_them_e": -0.43, "B3LYP-D4_bonds_to_the_centre_Å": {"OH": [1.947, 1.981, 1.989, 1.992, 2.008], "H₂O": [2.153]}, "ωB97M-V_chemical_potential_less_that_with_no_outer_waters_kJ_per_mol": -40.1}, {"hydrogen_bonds_given_to_the_outer_waters": 5, "hydrogen_bonds_taken_from_them": 8, "ωB97M-V_charge_on_them_e": -0.42, "B3LYP-D4_bonds_to_the_centre_Å": {"OH": [1.959, 1.961, 1.992, 1.994, 2.002], "H₂O": [2.157]}, "ωB97M-V_chemical_potential_less_that_with_no_outer_waters_kJ_per_mol": -36.3}, {"hydrogen_bonds_given_to_the_outer_waters": 6, "hydrogen_bonds_taken_from_them": 9, "ωB97M-V_charge_on_them_e": -0.43, "B3LYP-D4_bonds_to_the_centre_Å": {"OH": [1.953, 1.983, 1.985, 1.993, 1.998], "H₂O": [2.153]}, "ωB97M-V_chemical_potential_less_that_with_no_outer_waters_kJ_per_mol": -40.1}], "the_first_cluster's_B3LYP-D4_atoms_Å": "Ru 0.000 0.000 0.000; O 1.330 0.775 1.193; O -1.510 -0.866 -1.267; O -1.362 1.350 0.497; O 0.617 1.137 -1.515; O -0.610 -1.181 1.505; O 1.248 -1.415 -0.632; H 1.697 1.617 0.856; H -2.414 -0.612 -0.942; H -1.492 -1.859 -1.326; H -1.118 2.234 0.160; H 0.307 0.786 -2.378; H -0.250 -0.860 2.350; H 1.120 -2.236 -0.126; O -0.042 -3.668 0.857; H -0.303 -2.780 1.240; H -0.100 -4.310 1.579; O -3.198 -1.288 2.167; H -2.238 -1.338 1.899; H -3.451 -2.185 2.431; O 3.263 1.611 -1.725; H 2.285 1.432 -1.713; H 3.636 0.787 -1.337; O -2.249 1.342 3.057; H -2.718 0.487 3.062; H -1.926 1.409 2.121; O 0.415 0.621 3.741; H -0.515 0.918 3.631; H 0.819 0.777 2.850; O -0.019 3.582 -0.783; H -0.328 4.166 -1.491; H 0.221 2.714 -1.223; O 2.548 3.321 0.361; H 1.691 3.615 -0.014; H 2.951 2.797 -0.370; O -1.351 -3.544 -1.496; H -2.196 -4.018 -1.510; H -0.931 -3.752 -0.622; O 0.753 -2.368 -3.102; H 1.011 -1.984 -2.221; H -0.016 -2.918 -2.863; O 3.884 -0.885 -0.604; H 2.910 -1.092 -0.576; H 4.147 -0.800 0.324; O -3.732 0.184 -0.127; H -3.006 0.813 0.111; H -3.766 -0.402 0.662; O -0.040 0.071 -4.077; H -1.003 0.065 -4.184; H 0.188 -0.852 -3.798"}], "notes_on_the_results": {"doubts": ["[RuO₂(OH)(H₂O)₂]⁺: Its closed shell is unstable: letting the spins polarise lowers PBE0's energy by 0.09 eV in a small basis, but the energies are the closed shell's.", "[RuO₂(OH)(H₂O)₂]⁺: In a cluster with outer waters: Its closed shell is unstable: letting the spins polarise lowers PBE0's energy by 0.10 eV in a small basis, but the energies are the closed shell's.", "[RuO₂(OH)(H₂O)₂]⁺: In a cluster with outer waters: Its closed shell is unstable: letting the spins polarise lowers PBE0's energy by 0.08 eV in a small basis, but the energies are the closed shell's."]}, "run_times": ["a search by a learned potential (OrbMol-v2, with a cheap continuum), with single points by B3LYP-D4 in C-PCM water in PySCF, 5 runs (3 to 14 atoms): 18 to 213 s each on 8 vCPUs (AMD EPYC, Intel Xeon).", "relaxation of the likeliest forms by B3LYP-D4 in C-PCM water, in PySCF, 11 runs (11 to 14 atoms): 123 to 988 s each on 8 vCPUs (AMD EPYC, Intel Xeon).", "a search by a learned potential (OrbMol-v2, with a cheap continuum), with single points and forces by B3LYP-D4 in C-PCM water in PySCF, 6 runs (14 to 17 atoms): 134 to 193 s each on 8 vCPUs (AMD EPYC).", "relaxation of the likeliest forms by B3LYP-D4 in C-PCM water, in PySCF, 2 runs (3 to 11 atoms): 17 to 231 s each on 4 vCPUs (AMD EPYC, Intel Xeon).", "vibrations by B3LYP-D4 in C-PCM water, in PySCF, 5 runs (2 to 11 atoms): 5 to 342 s each on 4 vCPUs (AMD EPYC, Intel Xeon).", "def2-TZVPD single points in PySCF, in four functionals in SMD water, and in ωB97M-V also in C-PCM and a vacuum, 21 runs (2 to 14 atoms): 5 to 476 s each on 4 vCPUs (AMD EPYC, Intel Xeon).", "vibrations by B3LYP-D4 in C-PCM water, in PySCF, 2 runs (14 atoms): 185 to 196 s each on 16 vCPUs (AMD EPYC, Intel Xeon).", "a search for forms with more bound waters by a learned potential (OrbMol-v2, with a cheap continuum), with single points by B3LYP-D4 in C-PCM water in PySCF (14 atoms): 60 s on 8 vCPUs (AMD EPYC).", "a search of outer waters by a learned potential (OrbMol-v2, with a cheap continuum), 7 runs (47 to 50 atoms): 495 to 1,049 s each on 32 vCPUs (AMD EPYC, Intel Xeon).", "relaxation with outer waters by B3LYP-D4 in C-PCM water, in PySCF, 14 runs (47 to 50 atoms): 474 to 1,748 s each on 16 vCPUs (AMD EPYC, Intel Xeon).", "a search of outer waters by a learned potential (OrbMol-v2, with a cheap continuum), with a closed-shell stand-in for the centre, 7 runs (47 to 50 atoms): 921 to 1,804 s each on 32 vCPUs (AMD EPYC, Intel Xeon).", "def2-TZVPD single points in PySCF, in three functionals in SMD water, 7 runs (47 to 50 atoms): 1,135 to 2,326 s each on 16 vCPUs (AMD EPYC, Intel Xeon).", "vibrations with outer waters by B3LYP-D4 in C-PCM water, in PySCF, 13 runs (47 to 50 atoms): 1,158 to 2,499 s each on 32 vCPUs (AMD EPYC, Intel Xeon).", "a search by a learned potential (OrbMol-v2, with a cheap continuum and a closed-shell stand-in for the centre), with single points and forces by B3LYP-D4 in C-PCM water in PySCF, 4 runs (11 to 14 atoms): 108 to 187 s each on 8 vCPUs (AMD EPYC).", "relaxation by B3LYP-D4 in C-PCM water, in PySCF (2 atoms): 17 s on 4 vCPUs (AMD EPYC)."]}